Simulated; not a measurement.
{"formula": "MgCO3", "space_group": "R-3c", "property": "a first look at the mean thermal expansion and, from orthorhombic up, each axis's", "method": {"name": "quasi-harmonic phonons in a learned potential, starting from the crystal as relaxed in r²SCAN", "program": "the learned potential PET-MAD", "settings": {"potential": "PET-MAD"}, "run_in": "PET-MAD", "by_quantity": ["bulk modulus: PET-MAD, Reuss's bound at 300 K, on a structure that the potential relaxed and DFT didn't", "Grüneisen parameter: PET-MAD, quasi-harmonic to first order, on a structure that the potential relaxed and DFT didn't, at 300 K", "heat capacity: PET-MAD, quasi-harmonic to first order, at constant pressure, on a structure that the potential relaxed and DFT didn't, at 300 K", "linear thermal expansion: PET-MAD, quasi-harmonic to first order, on a structure that the potential relaxed and DFT didn't, at 300 K; a mean over directions"], "in_general": "The potential, not DFT, relaxes the crystal, whose phonons are calculated with it pulled and pushed. Grüneisen's relation gives the expansion, at the volume of 0 K. A potential's phonons can change erratically with strain. Which axis expands most is often wrong. The potential gives the forces and stresses. Our own scripts relax the crystal and take its compliance and force constants by finite differences, phonopy interpolates those, and the scripts sum over the modes.", "caveats": ["The phonons are on a dense mesh, with the crystal pulled and pushed a little. The axes are those of its cell in R-3c, with a = 4.63 and c = 14.97 Å. The values along them are very unsure: the length of our pulls alone can part two equivalent directions by 10 × 10⁻⁶/K, as it did when hcp Zr was treated as orthorhombic. It leaves out electrons, spins, defects, melting and other changes of phase, and any anharmonicity beyond the modes' shift with strain.", "This first-order formula was chosen here over the full quasi-harmonic one because it matched measured expansions better, and this crystal may have been among those compared."]}, "values": {"mean_linear_thermal_expansion_at_300_K_by_a_learned_potential_in_10⁻⁶/K": 12.8, "mean_linear_thermal_expansion_from_300_to_1000_K_by_a_learned_potential_in_10⁻⁶/K": null, "mean_Grüneisen_parameter_at_300_K_by_a_learned_potential": 1.49, "thermal_pressure_coefficient_at_300_K_by_a_learned_potential_in_MPa/K": 3.98, "Reuss_bulk_modulus_at_300_K_by_a_learned_potential_in_GPa": "100.4 (and 110.1 at 0 K without vibrations)", "heat_capacity_at_constant_pressure_at_300_K_by_a_learned_potential_in_J/(K·mol_of_atoms)": 15.4, "thermal_expansion_along_a_at_300_K_by_a_learned_potential_in_10⁻⁶/K": 6.9, "thermal_expansion_along_b_at_300_K_by_a_learned_potential_in_10⁻⁶/K": 6.9, "thermal_expansion_along_c_at_300_K_by_a_learned_potential_in_10⁻⁶/K": 24.6}, "structure": {"cell": {"a": 4.636, "c": 14.949}, "sites": [["Mg", "6b", 0, 0, 0], ["C", "6a", 0, 0, 0.25], ["O", "18e", 0.277, 0, 0.25]], "relaxed_in": "r²SCAN", "starting_structure": "a measured one from the Crystallography Open Database"}, "notes_on_the_results": {"notes": ["Thermal expansion, quasi-harmonic to first order, in the learned potential PET-MAD, which learned r²SCAN. The potential itself relaxed the crystal, to 9.28 Å³ per atom, and every value here is for that structure, which DFT didn't relax. The phonons are on a dense mesh, with the crystal pulled and pushed a little. The axes are those of its cell in R-3c, with a = 4.63 and c = 14.97 Å. The values along them are very unsure: the length of our pulls alone can part two equivalent directions by 10 × 10⁻⁶/K, as it did when hcp Zr was treated as orthorhombic. It leaves out electrons, spins, defects, melting and other changes of phase, and any anharmonicity beyond the modes' shift with strain.", "At 300 K the mean linear coefficient is 12.8 × 10⁻⁶/K: 6.9 across c and 24.6 along c. The mean coefficient is 4.5 at 100 K, 10.4 at 200 K, 14.0 at 400 K, 14.7 at 500 K and 15.4 at 700 K. By 1000 K its length along an axis has changed by over 1.7%, beyond which this first-order theory isn't trusted. At face value, and if the crystal stays solid, it gives an average of 15.0 from 300 to 1000 K, which isn't counted as a result. The modes and the stiffness are kept as at 0 K, so a real crystal's coefficient usually rises further when hot.", "At 300 K the coefficient is the mean Grüneisen parameter, 1.49, times the heat capacity, 2.67 J/(K cm³), over three times the bulk modulus, 103.5 GPa by Reuss's bound, all at the volume that zero-point motion gives at 0 K. The first two multiply to the thermal pressure coefficient, by which the pressure rises at fixed volume: 3.98 MPa/K.", "The lowest third of the modes, at 217 cm⁻¹ on average and with 65% of their kinetic energy on O, have a Grüneisen parameter of 1.27, and add 5.5 × 10⁻⁶/K to the mean coefficient. For the middle third (415 cm⁻¹, 62% on O) those are 2.07 and 7.1, and for the highest (1120 cm⁻¹, 54% on O) 0.27 and 0.2.", "If the cell were held, the thermal pressure would grow by 3.52 across c and 4.40 along c, in MPa/K. The compliances that turn that into strain, at the volume of 0 K, are S₁₁ + S₁₂ = 3.58, S₁₃ = −1.29 and S₃₃ = 7.64 per TPa.", "Zero-point motion changes the static crystal's volume by +1.31%, and warming to 300 K by a further +0.63%. That takes the bulk modulus from the static crystal's 110.1 GPa to 100.4. The heat capacity at 300 K is 15.1 J/(K·mol of atoms) at constant volume, and 15.4 at constant pressure."]}, "run_times": {"this_calculation": ["The learned potential PET-MAD, relaxation (10 atoms): 15 s on 4 vCPUs (AMD EPYC).", "The learned potential PET-MAD, relaxation, and quasi-harmonic phonons in supercells (10-atom unit cell): 99 s on 4 vCPUs (AMD EPYC).", "Together these used 7.6 vCPU-minutes."]}}